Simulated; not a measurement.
{"formula": "HfMnGa5", "space_group": "P4/mmm", "property": "altermagnetism and spin splitting", "method": {"name": "r²SCAN", "program": "dft", "known_error": "Its classing of a given order agreed with a second analysis for all 137 antiferromagnets in our tests, so it is as sure as the calculated order and structure."}, "notes": ["In the calculated order, spins are opposed in all of the Mn–Mn pairs at 4.14 Å and in none at 5.86 Å. The real crystal's pattern can be another.", "The values leave out spin–orbit coupling.", "The remaining notes are on the crystal's structure and ground state.", "r²SCAN can give a metal moments that are too large, or that the real one lacks, and can choose the wrong order."], "values": {"is_altermagnet": false, "largest_spin_moment_within_a_sphere_μB": 2.61}, "structure": {"cell": {"a": 4.144, "c": 6.706}, "sites": [["Hf", "1a", 0, 0, 0], ["Mn", "1b", 0, 0, 0.5], ["Ga", "1c", 0.5, 0.5, 0], ["Ga", "4i", 0, 0.5, 0.3005]], "relaxed_in": "r²SCAN", "starting_structure": "a calculated one from the Alexandria database"}, "ground_state": {"method": "r²SCAN", "program": "dft", "energy_above_hull_meV_per_atom": 37, "magnetic_order": "antiferromagnetic"}, "notes_on_the_results": {"notes": ["It isn't an altermagnet, since a translation takes one spin's atoms to the other's, which makes the two spins' bands the same at every k-point. None of the orders that were searched is one."]}}